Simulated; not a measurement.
{"step": "CH3CHCHC(CH3)O* → CH3CCHC(CH3)O* + H*", "face": "CoSi(100)", "about": "Part of a network of reactions for the thermal atomic layer deposition of CoSi on itself. The slab was cut from the crystal at rev-vdW-DF2's lattice (a = 4.419 Å), and is 7.5 Å thick, with its lowest 50% of atoms held and Co and Si outermost. In rev-vdW-DF2 it had the lowest surface energy, by only 1 to 3%, of 29 endings of 6 low-index faces that aren't polar, each in its smallest cell, at chemical potentials midway between those of the film's equilibria with its two neighbouring solids. In rev-vdW-DF2's tests of this slab with Cl, CO and an adatom, a finer k-mesh than the energies' moved an energy of adsorption by up to 0.008 eV (0.5%), a wider cell (where the site was the same) by 0.005 eV (0.3%), and more held layers by 0.01 eV (0.7%), where the percentages are of those energies' mean size. The clean slab has no moment in rev-vdW-DF2, but r²SCAN+rVV10 has a magnetic state that is 20 meV an atom lower, which isn't used.", "method": "Plane-wave PAW DFT in our DFT code. rev-vdW-DF2 made the structures and vibrations, from starts that learned potentials proposed, and r²SCAN+rVV10, optB88-vdW and RPBE are single points on those structures. optB88-vdW is close kin to rev-vdW-DF2, so their agreement shows little, and RPBE has no dispersion, so it binds large fragments too weakly. A star marks what is adsorbed. Each fragment is alone in its cell on a clean face, where a film that grows is crowded and rough. Energies are electronic, with no zero-point energy unless they say so. The slab is Co48Si48, with its lowest 48 atoms held, in a cell of 1.17 nm² by 25 Å, with a dipole correction. Its k-mesh is 2×2 shifted for structures and 3×3 for energies, which are extrapolated from a Gaussian smearing of 0.2 eV. Each energy had a search for lower electronic states. rev-vdW-DF2's also tested for a magnet, and the other methods have spin only where it found one. Wavenumbers are with the slab held still, so by the reduced mass the stretch of a bond to one of its atoms is too low, by up to about half where that atom is much the lighter. Reactants and products are each at their lowest found, and apart, from runs that aren't among those timed here. Free molecules and solids were relaxed in rev-vdW-DF2 too, in cells and meshes of their own, and each method has one cutoff for them and the slab. Atoms count as bonded within 1.22 times the sum of their covalent radii plus 0.1 Å, and hollows of different stacking aren't told apart.", "search": "The learned potential PET-MAD began 18 scans and 40 guesses with the bonds half made, and refined the lowest, which it also tried at 24 other places. Another learned potential climbed from 32 copies of the lowest tops. DFT tried 2 of the lowest paths, and a lower one may exist. Moves between sites and conformers are taken to be faster than the step. One calculator jumped between all these structures, which is the likely cause of any warning on its trajectory's energy.", "known_errors": ["Against 15 barriers of small molecules on Ru, Rh, Ir and NiAl, derived from measurements (three are those of functionals that match molecular beams, one of them RPBE), the mean absolute error was 0.41 eV (46% of the mean size) in rev-vdW-DF2, 0.50 (55%) in r²SCAN+rVV10, 0.35 (39%) in optB88-vdW and 0.16 (18%) in RPBE. On average rev-vdW-DF2 put the 7 from the gas 0.56 eV (77%) too low, the 5 splittings on the surface 0.29 eV (31%) too low and the 3 recombinations 0.28 eV (22%) too high. In rev-vdW-DF2, 29 differences between them of over 0.2 eV (0.87 on average) were 58% off, and 86% had the right sign. So rev-vdW-DF2 missed our pass mark (0.2 eV and 25%, with differences under 50% off and 85% right in sign). RPBE met it. Trends between faces are barely tested. No measured case had a halogen, a precursor or a large ligand, or was on Mo or a silicide.", "A random 162 steps were searched again on PET-MAD alone, about three times as hard and from another seed. In rev-vdW-DF2 its top was over 0.1 eV lower (about 14% of a typical barrier) in 24, and that much higher in 11. Only 10 of the lower ones were converged saddles that lead to the products, and those were at most 0.5 eV lower.", "As a test of the program alone, VASP made r²SCAN+rVV10 single points on the same structures for 1099 steps of smaller fragments without spin. Its barriers differed from our DFT code's by a mean 0.004 eV (0.6% of their mean size), and by at most 0.03."], "outcome": "The top is a saddle that was converged on DFT's forces, with a negative curvature along its mode. DFT relaxations from its two sides gave the structures before and after it. Those could stop at 0.05 eV/Å, so either may be a shelf and no true minimum.", "top_above_the_reactants_eV": {"rev-vdW-DF2": 1.0, "r²SCAN+rVV10": 0.96, "optB88-vdW": 1.01, "RPBE": 0.75, "range": "0.26 eV, 28% of their mean size (0.05 eV without RPBE)"}, "top_above_the_free_molecule_eV": {"rev-vdW-DF2": -1.2, "r²SCAN+rVV10": -1.48, "optB88-vdW": -1.18, "RPBE": 0.07, "range": "1.55 eV, 158% of their mean size (0.30 eV without RPBE)", "signs": "differ, but only by RPBE's"}, "reaction_energy_eV": {"rev-vdW-DF2": 0.57, "r²SCAN+rVV10": 0.47, "optB88-vdW": 0.68, "RPBE": 0.85, "range": "0.38 eV, 59% of their mean size (0.21 eV without RPBE)", "signs": "agree"}, "rates": {"about": "By transition-state theory, at kT/h over the highest in free energy of the top and the two sides, with no tunnelling, diffusion or count of equivalent paths. Where two fragments meet, a constant is per site, and is to be multiplied by both coverages. The adsorbate's atoms vibrate harmonically on a rigid slab, with imaginary modes and those under 50 cm⁻¹ raised to that, which understates the entropy of what is loosely bound.", "°C": [200, 300, 400], "forward": {"rev-vdW-DF2_zero_point_change_to_the_top_eV": -0.13, "rev-vdW-DF2_prefactor_over_the_top_at_300_°C_per_s": "3.1e+13", "log10_rate_constant_per_s": {"rev-vdW-DF2": [4.1, 5.8, 7.0], "r²SCAN+rVV10": [4.5, 6.1, 7.3], "optB88-vdW": [4.0, 5.7, 7.0], "RPBE": [4.8, 6.1, 7.1], "range": [0.8, 0.4, 0.3], "range_without_RPBE": [0.5, 0.4, 0.3]}}, "backward": {"rev-vdW-DF2_zero_point_change_to_the_top_eV": 0.02, "rev-vdW-DF2_prefactor_over_the_top_at_300_°C_per_s": "1.9e+14", "log10_rate_constant_per_s": {"rev-vdW-DF2": [9.4, 10.3, 11.0], "r²SCAN+rVV10": [8.8, 9.8, 10.5], "optB88-vdW": [10.5, 11.2, 11.7], "RPBE": [13.0, 13.1, 13.1], "range": [4.2, 3.3, 2.6], "range_without_RPBE": [1.7, 1.4, 1.2]}}, "from_the_gas": {"about": "Of an ideal gas that is trapped at every collision, and then either leaves or takes this step, on 15 sites a nm².", "collisions_per_site_and_s_at_10_Pa": [8800.0, 8000.0, 7400.0], "log10_chance_per_collision": {"rev-vdW-DF2": [0.0, 0.0, 0.0], "r²SCAN+rVV10": [0.0, 0.0, 0.0], "optB88-vdW": [0.0, 0.0, 0.0], "RPBE": [-7.7, -7.5, -7.3], "range": [7.7, 7.5, 7.3], "range_without_RPBE": [0.0, 0.0, 0.0]}}}, "in_rev-vdW-DF2": {"apart": {"CH3CHCHC(CH3)O*": "C to 1 Co (×2); O to 1 Si", "CH3CCHC(CH3)O*": "C to 1 Co and 1 Si; C to 1 Co (×2); O to 1 Si", "H*": "H to 1 Co and 1 Si"}, "along_the_path": {"before": {"eV_against_the_top_on_the_structures_mesh": -0.35, "parting_C5–H6_Å": 1.15, "bonded": "C to 1 Co; H to 1 Co; O to 1 Si"}, "top": {"eV_against_the_top_on_the_structures_mesh": 0.0, "parting_C5–H6_Å": 1.66, "bonded": "C to 1 Co; H to 1 Co; O to 1 Si"}, "after": {"eV_against_the_top_on_the_structures_mesh": -0.06, "parting_C5–H6_Å": 2.07, "bonded": "C to 1 Co; H to 1 Co and 1 Si; O to 1 Si"}}, "at_the_top": {"bonds_to_the_slab_Å": {"C5–Co(s)": [1.9], "H6–Co(s)": [1.53], "O14–Si(s)": [1.76]}, "own_bonds_Å": {"C1–C5": 1.51, "C5–C7": 1.41, "C7–C9": 1.39, "C9–C10": 1.49, "C9–O14": 1.31}, "bader_charge_e": -0.79, "bader_charges_e": {"C1": -0.0, "C5": -0.14, "C7": -0.02, "C9": 0.64, "C10": 0.03, "O14": -1.33}, "work_function_eV": {"clean": 4.79, "with_it": 3.94}, "d_band_centre_of_the_bonded_atoms_when_clean_eV": -1.05, "largest_move_of_a_slab_atom_Å": 0.25, "wavenumbers_cm-1": "664i 44 92 105 127 150 177 188 258 277 292 438 460 553 562 594 648 811 920 950 983 1011 1011 1060 1211 1262 1332 1352 1373 1400 1415 1420 1439 1504 1781 2855 2940 2943 2991 3008 3029 3055", "structure_Å": "C1 0.00 0.00 2.54; H2 0.55 -0.84 2.11; H3 0.57 0.91 2.26; H4 0.01 -0.07 3.64; C5 -1.39 0.13 1.99; H6 -1.69 -1.37 1.34; C7 -2.31 0.65 2.93; H8 -1.90 0.88 3.92; C9 -3.67 0.86 2.82; C10 -4.49 1.33 3.98; H11 -4.99 2.28 3.72; H12 -3.89 1.47 4.88; H13 -5.30 0.60 4.18; O14 -4.38 0.69 1.73; Co(s) -1.65 -0.38 0.17; Si(s) -3.81 0.59 0.07"}}, "notes": ["No barrier was sought between the gas and its adsorbed state.", "In RPBE the top lies below the reactants or the products, so the barrier is only the rise to the higher of those."], "run_times": ["a search for a fragment's poses with the learned potential PET-MAD (110 atoms): 1,145 s on 16 vCPUs (AMD EPYC).", "a search for a step's saddles with the learned potential PET-MAD (110 atoms): 1,046 s on 16 vCPUs (AMD EPYC).", "rev-vdW-DF2 search for a saddle and its ends in our DFT code, with the learned potential PET-MAD choosing the steps (110 atoms): 789 s on 16 vCPUs (AMD EPYC).", "rev-vdW-DF2 relaxation of a slab in our DFT code (96 atoms): 26 s on 16 vCPUs (AMD EPYC).", "rev-vdW-DF2 single point on a slab in our DFT code, with a search for lower electronic states, 3 runs (96 to 110 atoms): 18 to 714 s each on 16 vCPUs (AMD EPYC).", "r²SCAN+rVV10 single point on a slab in our DFT code, with a search for lower electronic states, 2 runs (96 to 110 atoms): 173 to 216 s each on 16 vCPUs (AMD EPYC).", "optB88-vdW single point on a slab in our DFT code, with a search for lower electronic states, 2 runs (96 to 110 atoms): 42 to 85 s each on 16 vCPUs (AMD EPYC).", "RPBE single point on a slab in our DFT code, with a search for lower electronic states, 2 runs (96 to 110 atoms): 36 to 83 s each on 16 vCPUs (AMD EPYC).", "searches for saddles and their ends with a learned potential, and not DFT (110 atoms): 41 s on one shared H100.", "rev-vdW-DF2 force constants of an adsorbate by finite differences in our DFT code, 3 runs (110 atoms): 640 to 824 s each on 16 vCPUs (AMD EPYC)."]}